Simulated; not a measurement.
{"formula": "Pb6Bi2Po2S7", "space_group": "R-3m", "property": "Bader charges", "method": {"name": "r²SCAN+rVV10, with Bader's analysis of the density", "program": "our DFT code", "known_error": "In our tests on over 100 crystals, our DFT code's and VASP's mean charges of an element differed by 0.01 e in the median, and by about 0.3 e at most, in perchlorates, where our DFT code's match a calculation with all the electrons."}, "notes": ["A Bader charge is not an oxidation state: in a salt it's usually smaller, and in an alloy it also counts how the atoms share the space.", "Our own script averages the atoms' charges, and gives any maximum of the density on a bond between two like atoms of a non-metal or metalloid to those atoms.", "The values leave out spin–orbit coupling.", "The remaining notes are on the crystal's structure and ground state.", "Nearly all the compounds of Po from which the hull is built are copies of like elements' compounds, so a missing competing phase is likelier than usual.", "Without spin–orbit coupling, the gap in r²SCAN+rVV10 of a compound of Pb, Bi or Po can be far wider than the real one, as it is in PbTe and Bi₂Te₃.", "With spin–orbit coupling a gap in r²SCAN+rVV10 is usually too narrow, so it needn't be nearer the real one than the gap without."], "values": {"mean_charges_e": {"Pb": 1.06, "Bi": 0.83, "Po": -0.33, "S": -1.05}, "mean_basin_volumes_Å3": {"Pb": 24.5, "Bi": 26.1, "Po": 41.5, "S": 28.1}}, "structure": {"cell": {"a": 4.241, "c": 92.279}, "sites": [["Pb", "6c", 0, 0, 0.0552], ["Pb", "6c", 0, 0, 0.2414], ["Pb", "6c", 0, 0, 0.3517], ["Bi", "6c", 0, 0, 0.4624], ["Po", "6c", 0, 0, 0.1837], ["S", "3a", 0, 0, 0], ["S", "6c", 0, 0, 0.1102], ["S", "6c", 0, 0, 0.2965], ["S", "6c", 0, 0, 0.4069]], "relaxed_in": "r²SCAN+rVV10", "starting_structure": "a guess, made by putting other elements into another crystal's structure, with its cell estimated from like compounds, by learned potentials and a fit to DFT's volumes"}, "ground_state": {"method": "r²SCAN+rVV10", "program": "our DFT code", "energy_above_hull_meV_per_atom": 2, "magnetic_order": "none"}, "run_times": {"this_property": ["Our DFT code, r²SCAN+rVV10 single point with Bader charges (17 atoms, 100 k-points): 23 s on 16 vCPUs (Intel Xeon)."]}}